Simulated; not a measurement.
{"material": "amorphous Sc₀.₇Zr₀.₃O₁.₆₅ on In₂AsP", "family": "amorphous insulators on silicon, germanium and other cubic channels", "design": {"channel": "In2AsP", "host": "Sc", "guest": "Zr", "share": 0.3, "nitrogen": 0}, "what": "one cell of amorphous Sc₀.₇Zr₀.₃O₁.₆₅", "formula": "Sc28Zr12O66", "method": "Quenched from the melt with the learned potential PET-MAD, which also gave the vibrations, and relaxed with its cell in r²SCAN (our DFT code). The gap with vibrations is from one snapshot, so its difference from the gap at rest is noisy. A gap is at Γ. It passes over one filled level for every 20 anions, and up to as many empty ones that are spread over fewer than ten atoms. The optical permittivity is from r²SCAN in VASP.", "check_against_measurements": {"summary": "This method failed its check, against internal photoemission from one group on 12 channels and photoemission from seven groups on silicon. Between channels, a change in the insulator's conduction edge over the channel's valence edge was 0.68 eV off (root mean square), where 0.5 was allowed and predicting no change gives 0.70. A change of insulator was 0.69 eV off for electrons, against 0.64, and 0.87 for holes, against 0.92. Without silica, both were about twice as far off as predicting no change. Against internal photoemission, the conduction edges of insulators other than silica lay 0.5 eV too low on silicon, on average, and 0.5 eV too high on germanium. Barriers for holes were 0.7 eV too high on average, and Al₂O₃'s and HfO₂'s on silicon 0.9 to 2.3 eV too high. Nine of the alloy channels weren't compared, SiGe among them. The channel's gap, which the barrier for electrons subtracts, is unchecked, as are the density, the permittivity and the bonds.", "properties": {}}, "caveats": ["By our own rule, a cell is partly crystallised if its cations' strongest Bragg peak is over half a perfect crystal's. Glassy ones have 0.15 to 0.4 of it, and some lie between.", "The hybrid's gaps of these glasses can miss those of real films by about 2 eV either way. Silica's is 9.9 eV against a measured 8.9 (Afanas'ev and Stesmans, 2000)."], "quench_ps": 13.8, "partly_crystallised": false, "density_g_cm3": 4.084, "optical_permittivity_zz": 4.188, "gap_ev": {"r2scan": 4.344, "hse06": 5.478, "dielectric_dependent_pbe0": 6.133, "dielectric_dependent_pbe0_with_vibrations": 6.037}, "cations": {"Sc": {"anions_around": 6.0, "median_bond_angstrom": 2.126}, "Zr": {"anions_around": 6.167, "median_bond_angstrom": 2.112}}, "largest_force_left_ev_angstrom": 0.023, "structure_from_learned_potential": {"lattice_angstrom": [[11.244, 0.0, 0.0], [0.0, 11.244, 0.0], [0.0, 0.0, 11.244]], "sites_fractional": [["Zr", 0.7579, 0.1553, 0.5771], ["Sc", 0.411, 0.7119, 0.1046], ["Sc", 0.9583, 0.561, 0.2969], ["Zr", 0.8686, 0.8591, 0.7312], ["O", 0.7352, 0.2769, 0.9527], ["Zr", 0.2272, 0.2855, 0.6715], ["Zr", 0.7104, 0.3719, 0.7872], ["Sc", 0.3891, 0.4459, 0.9188], ["O", 0.5748, 0.1786, 0.1794], ["O", 0.3895, 0.194, 0.6057], ["O", 0.5305, 0.6742, 0.2393], ["Zr", 0.3912, 0.0089, 0.5045], ["O", 0.6349, 0.735, 0.5059], ["Zr", 0.6008, 0.1006, 0.3332], ["O", 0.3077, 0.5867, 0.0245], ["O", 0.1485, 0.622, 0.7009], ["O", 0.3312, 0.0454, 0.8707], ["O", 0.4085, 0.3419, 0.0601], ["O", 0.8864, 0.76, 0.5656], ["Sc", 0.5652, 0.8161, 0.3606], ["O", 0.2237, 0.0337, 0.4236], ["Sc", 0.4605, 0.1307, 0.7648], ["O", 0.9153, 0.5814, 0.1226], ["O", 0.7712, 0.0539, 0.3369], ["O", 0.97, 0.9388, 0.2618], ["Zr", 0.6356, 0.5349, 0.2932], ["Sc", 0.4255, 0.8675, 0.8368], ["Sc", 0.2688, 0.1641, 0.2978], ["O", 0.1252, 0.8138, 0.9868], ["Sc", 0.2248, 0.9169, 0.0997], ["Sc", 0.4976, 0.0246, 0.0887], ["O", 0.6562, 0.5106, 0.6782], ["O", 0.1357, 0.2935, 0.5088], ["O", 0.7517, 0.8236, 0.3005], ["O", 0.5793, 0.9603, 0.8341], ["O", 0.8866, 0.1184, 0.144], ["Sc", 0.9702, 0.3616, 0.5707], ["O", 0.9112, 0.5359, 0.63], ["O", 0.0776, 0.3736, 0.7259], ["Sc", 0.826, 0.4413, 0.0424], ["Sc", 0.5623, 0.6245, 0.7927], ["O", 0.8236, 0.8066, 0.0506], ["O", 0.0101, 0.7137, 0.3605], ["O", 0.3235, 0.4307, 0.5716], ["Sc", 0.3211, 0.6163, 0.6308], ["Sc", 0.1289, 0.4625, 0.0793], ["O", 0.1274, 0.8284, 0.5245], ["Sc", 0.4505, 0.3112, 0.4714], ["O", 0.1192, 0.057, 0.9888], ["O", 0.3159, 0.3309, 0.3402], ["Sc", 0.7563, 0.6164, 0.5671], ["O", 0.1306, 0.497, 0.2497], ["O", 0.9699, 0.3567, 0.0832], ["O", 0.3857, 0.8761, 0.0274], ["O", 0.5153, 0.159, 0.9525], ["Zr", 0.8938, 0.8483, 0.3994], ["Sc", 0.2284, 0.7828, 0.3833], ["O", 0.836, 0.4759, 0.8696], ["O", 0.3375, 0.2924, 0.824], ["O", 0.8338, 0.2872, 0.6768], ["O", 0.569, 0.9702, 0.4735], ["O", 0.4362, 0.9708, 0.6705], ["O", 0.638, 0.1933, 0.7373], ["Sc", 0.8046, 0.9428, 0.1636], ["O", 0.4278, 0.1429, 0.3833], ["Sc", 0.968, 0.7178, 0.0036], ["Sc", 0.5794, 0.305, 0.0562], ["O", 0.5651, 0.4472, 0.8904], ["O", 0.0274, 0.4905, 0.4528], ["O", 0.179, 0.3006, 0.026], ["O", 0.6256, 0.2182, 0.4804], ["O", 0.7033, 0.7577, 0.7538], ["Sc", 0.2138, 0.672, 0.8779], ["O", 0.5343, 0.9517, 0.2448], ["Sc", 0.3201, 0.1987, 0.988], ["Sc", 0.5989, 0.8656, 0.6322], ["O", 0.8151, 0.9669, 0.863], ["Sc", 0.6931, 0.0976, 0.8971], ["O", 0.1771, 0.107, 0.6933], ["Sc", 0.9915, 0.5317, 0.7871], ["O", 0.3167, 0.0842, 0.1406], ["O", 0.9501, 0.0122, 0.4818], ["O", 0.3858, 0.8358, 0.44], ["Sc", 0.6889, 0.8391, 0.9337], ["O", 0.028, 0.9388, 0.7205], ["O", 0.2688, 0.7874, 0.2084], ["Zr", 0.035, 0.191, 0.0781], ["O", 0.5403, 0.4465, 0.3987], ["O", 0.0812, 0.5677, 0.9432], ["O", 0.7874, 0.56, 0.3857], ["O", 0.9364, 0.7169, 0.8288], ["Zr", 0.1643, 0.9777, 0.8315], ["O", 0.2554, 0.8283, 0.7947], ["O", 0.3622, 0.5737, 0.7974], ["Sc", 0.0479, 0.6586, 0.5488], ["O", 0.6774, 0.4373, 0.1495], ["O", 0.5388, 0.7282, 0.943], ["Sc", 0.1034, 0.9969, 0.561], ["O", 0.2313, 0.6214, 0.4653], ["O", 0.4682, 0.7388, 0.6929], ["O", 0.0917, 0.1845, 0.2468], ["Zr", 0.9395, 0.1187, 0.3311], ["O", 0.7546, 0.9789, 0.627], ["O", 0.6691, 0.985, 0.0473], ["Zr", 0.201, 0.444, 0.4144], ["O", 0.8851, 0.2384, 0.4574]]}, "structure_after_r2scan": {"lattice_angstrom": [[11.422, -0.315, 0.074], [-0.315, 10.645, -0.293], [0.074, -0.293, 11.417]], "sites_fractional": [["Zr", 0.7443, 0.1589, 0.579], ["Sc", 0.3872, 0.7114, 0.1275], ["Sc", 0.9786, 0.5576, 0.299], ["Zr", 0.8744, 0.8692, 0.7299], ["O", 0.7327, 0.2843, 0.9579], ["Zr", 0.2396, 0.2979, 0.6653], ["Zr", 0.7103, 0.376, 0.793], ["Sc", 0.3879, 0.453, 0.9234], ["O", 0.5806, 0.1916, 0.1841], ["O", 0.4112, 0.2217, 0.6107], ["O", 0.5012, 0.6715, 0.249], ["Zr", 0.3872, 0.0259, 0.5221], ["O", 0.6598, 0.7526, 0.494], ["Zr", 0.6008, 0.1161, 0.337], ["O", 0.2889, 0.5843, 0.0247], ["O", 0.1381, 0.616, 0.701], ["O", 0.3325, 0.038, 0.8773], ["O", 0.4109, 0.3521, 0.0611], ["O", 0.891, 0.7593, 0.5695], ["Sc", 0.5474, 0.8242, 0.37], ["O", 0.2268, 0.0148, 0.4203], ["Sc", 0.454, 0.1507, 0.7724], ["O", 0.9481, 0.5874, 0.1269], ["O", 0.7556, 0.0333, 0.3358], ["O", 0.9287, 0.8955, 0.2513], ["Zr", 0.6514, 0.5772, 0.2897], ["Sc", 0.4312, 0.8647, 0.8395], ["Sc", 0.2699, 0.1618, 0.3076], ["O", 0.1314, 0.8168, 0.9691], ["Sc", 0.2285, 0.9217, 0.0907], ["Sc", 0.4983, 0.0282, 0.097], ["O", 0.6517, 0.4937, 0.6718], ["O", 0.1476, 0.2753, 0.5053], ["O", 0.7155, 0.7787, 0.2762], ["O", 0.5915, 0.944, 0.8209], ["O", 0.886, 0.0932, 0.1449], ["Sc", 0.9768, 0.3463, 0.568], ["O", 0.9075, 0.5284, 0.6249], ["O", 0.0808, 0.3633, 0.7178], ["Sc", 0.8328, 0.4428, 0.0454], ["Sc", 0.5461, 0.6098, 0.7715], ["O", 0.8091, 0.7803, 0.0356], ["O", 0.0253, 0.721, 0.3761], ["O", 0.3251, 0.4453, 0.568], ["Sc", 0.3076, 0.653, 0.6339], ["Sc", 0.1221, 0.4757, 0.0814], ["O", 0.1477, 0.8336, 0.56], ["Sc", 0.4642, 0.3409, 0.4714], ["O", 0.1304, 0.0607, 0.9813], ["O", 0.3287, 0.341, 0.3408], ["Sc", 0.7545, 0.6154, 0.577], ["O", 0.1436, 0.4987, 0.2536], ["O", 0.9647, 0.3482, 0.0918], ["O", 0.3862, 0.8683, 0.0299], ["O", 0.516, 0.1555, 0.9578], ["Zr", 0.8585, 0.8056, 0.3941], ["Sc", 0.2186, 0.8038, 0.3923], ["O", 0.8355, 0.4919, 0.8787], ["O", 0.3289, 0.2901, 0.8319], ["O", 0.8335, 0.2914, 0.6796], ["O", 0.5683, 0.9917, 0.4878], ["O", 0.4418, 0.9816, 0.6794], ["O", 0.6346, 0.1924, 0.7429], ["Sc", 0.7771, 0.9153, 0.1608], ["O", 0.4281, 0.1496, 0.3903], ["Sc", 0.9667, 0.7199, 0.994], ["Sc", 0.5777, 0.3176, 0.0589], ["O", 0.5598, 0.444, 0.8825], ["O", 0.0305, 0.4758, 0.45], ["O", 0.177, 0.3058, 0.0412], ["O", 0.6333, 0.244, 0.4761], ["O", 0.7076, 0.7433, 0.7359], ["Sc", 0.2118, 0.6612, 0.8753], ["O", 0.5279, 0.9529, 0.2502], ["Sc", 0.3099, 0.1992, 0.9967], ["Sc", 0.6027, 0.8772, 0.6351], ["O", 0.8151, 0.9685, 0.8689], ["Sc", 0.6893, 0.093, 0.9002], ["O", 0.2201, 0.0961, 0.675], ["Sc", 0.9875, 0.5265, 0.7796], ["O", 0.32, 0.0892, 0.1451], ["O", 0.9583, 0.9721, 0.4605], ["O", 0.3846, 0.8398, 0.4506], ["Sc", 0.6874, 0.8192, 0.9181], ["O", 0.0247, 0.9783, 0.7248], ["O", 0.2543, 0.799, 0.2123], ["Zr", 0.0339, 0.1806, 0.086], ["O", 0.5695, 0.4794, 0.4058], ["O", 0.0715, 0.5624, 0.9344], ["O", 0.8132, 0.5955, 0.381], ["O", 0.9444, 0.7291, 0.8191], ["Zr", 0.1722, 0.966, 0.821], ["O", 0.2662, 0.812, 0.7793], ["O", 0.3525, 0.5675, 0.7908], ["Sc", 0.0451, 0.6603, 0.5533], ["O", 0.6857, 0.4637, 0.1479], ["O", 0.5315, 0.7182, 0.9199], ["Sc", 0.1003, 0.0054, 0.5588], ["O", 0.2291, 0.6311, 0.4693], ["O", 0.4714, 0.7373, 0.6781], ["O", 0.0917, 0.1576, 0.2499], ["Zr", 0.9325, 0.0842, 0.3268], ["O", 0.7635, 0.9835, 0.6297], ["O", 0.6557, 0.9698, 0.0407], ["Zr", 0.2063, 0.4462, 0.4147], ["O", 0.8887, 0.2093, 0.4665]]}, "run_times": ["r²SCAN and HSE06 on the channel's crystal in our DFT code (8 atoms): 118 s on 16 vCPUs (AMD EPYC).", "melt, quench and vibrations of the glass with PET-MAD, 6 runs (106 atoms): 1,448 to 1,593 s each on 4 vCPUs (AMD EPYC, Intel Xeon).", "r²SCAN relaxation of the glass in our DFT code, 6 runs (106 atoms): 140 to 406 s each on 16 vCPUs (AMD EPYC, Intel Xeon).", "levels of the glass in our DFT code, once with HSE06 and twice with dielectric-dependent PBE0, 6 runs (106 atoms): 230 to 471 s each on 16 vCPUs (AMD EPYC, Intel Xeon).", "melt and quench of the insulator on the channel with PET-MAD, 10 runs (251 atoms): 441 to 1,296 s each on 16 vCPUs (AMD EPYC, Intel Xeon).", "r²SCAN relaxation of the stack in our DFT code, 10 runs (251 atoms): 242 to 664 s each on 16 vCPUs (AMD EPYC, Intel Xeon)."]}